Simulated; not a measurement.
{"formula": "K2Co(SeO4)2·2H2O", "space_group": "P-1", "property": "effective masses", "method": {"name": "r²SCAN+U without spin–orbit coupling or phonons, as the bare bands' conductivity masses, averaged over each edge's carriers at 300 K", "program": "The DFT code and BoltzTraP2 26.3.1"}, "notes": ["A carrier's mass is the harmonic mean over directions.", "The distance to the next band is the least at one k-point, among the states within 0.1 eV of the edge.", "The moments are held in their order, which a real crystal may have lost at 300 K. Another order, even of nearly the same energy, can halve or double a heavy mass.", "Values are capped at 50 mₑ. A heavier mass is only rough, and the interpolation's noise can make it far too light.", "These masses can depend strongly on the U, and with the same U two codes differed by a quarter in one of our tests. Real carriers in such a crystal may hop as small polarons, which are left out.", "The remaining notes are on the crystal's structure and ground state.", "In our tests on oxides, the gap in r²SCAN with a U missed measured ones by 0.5 eV on average, and was about as often too wide as too narrow.", "r²SCAN+U can choose the wrong magnetic order, or give one to a crystal that really has none."], "caution": "Some of these results are doubtful; see the notes after them.", "values": {"electron_mass_mₑ": 0.62, "electron_masses_by_direction_mₑ": {"at 31° from the normal to the bc plane": 0.58, "at 40° from a": 0.59, "at 31° from c": 0.7}, "electron_density_of_states_mass_mₑ": 0.59, "effective_density_of_conduction_states_at_300_K_per_cm3": 1.2e+19, "distance_to_the_next_conduction_band_of_its_spin_eV": 0.14, "hole_mass_mₑ": 26, "hole_masses_by_direction_mₑ": {"along a": 9.1, "at 14° from b": "over 50", "at 3° from the normal to the ab plane": "over 50"}, "hole_density_of_states_mass_mₑ": 16, "effective_density_of_valence_states_at_300_K_per_cm3": 1.7e+21, "distance_to_the_next_valence_band_of_its_spin_eV": 0.1}, "structure": {"cell": {"a": 5.56, "b": 6.561, "c": 7.461, "alpha": 111.35, "beta": 96.8, "gamma": 105.17}, "sites": [["K", "2i", 0.2728, 0.6794, 0.2638], ["Co", "1a", 0, 0, 0], ["H", "2i", 0.1388, 0.9853, 0.6896], ["H", "2i", 0.1486, 0.1503, 0.3883], ["Se", "2i", 0.3674, 0.6958, 0.7748], ["O", "2i", 0.0287, 0.0044, 0.287], ["O", "2i", 0.1552, 0.7293, 0.9139], ["O", "2i", 0.2658, 0.4266, 0.6124], ["O", "2i", 0.357, 0.2577, 0.0788], ["O", "2i", 0.4013, 0.8785, 0.6685]], "relaxed_in": "r²SCAN+U (U = 2.3 eV on Co)", "starting_structure": "a measured one from the Crystallography Open Database"}, "ground_state": {"method": "r²SCAN+U", "program": "dft", "energy_above_hull_meV_per_atom": 0, "magnetic_order": "antiferromagnetic"}, "notes_on_the_results": {"notes": ["Holes: 9.11 mₑ along a, 280 at 14° from b and 1800 at 3° from the normal to the ab plane, with a harmonic mean of 26.3. Their density-of-states mass, with all bands and valleys, is 16.5 mₑ. At the edge's own wavevector, the next band of its spin lies 0.17 eV lower. Among the states within 0.1 eV of the edge, that vertical distance falls to about 0.10 eV.", "The magnetic cell is twice as large as the crystal's primitive cell. That folds the bands, so the next band can be the same one, brought from another wavevector."], "on_the_method": {"known_error": "We have no test on magnets or on bands as narrow as its holes', whose masses depend strongly on the functional and the U, and whose real carriers often hop as small polarons."}}, "run_times": {"this_property": ["r²SCAN+U single point with band energies, 5 runs (38 atoms, 100 k-points, spin-polarised): from 2.1 min (bands at 61 k-points) to 5.7 min (bands at 320 k-points) on 16 vCPUs, summing to 23 min.", "BoltzTraP2, band interpolation and Boltzmann transport (38 atoms, 12 bands, 510 irreducible k-points): 6 s on 4 vCPUs (Intel Xeon).", "Together these used 6.1 vCPU-hours."]}}